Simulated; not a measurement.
{"formula": "Sb3Te2S", "space_group": "P-3m1", "property": "electric field gradients and quadrupole couplings", "method": {"name": "r²SCAN+rVV10", "program": "dft", "known_error": "These runs use's own PAW data, which differ from the ground state's."}, "notes": ["The gradients are for atoms at rest. Vzz is the tensor's principal value of largest size. A coupling is the size of eQVzz/h, for the isotope's tabulated quadrupole moment Q (Stone, IAEA, INDC(NDS)-0833, 2021). A site's number counts its element's sites in the structure's order.", "Spin–orbit coupling is left out, which can move the gradients at and beside Sb and Te. In our tests it moved some heavy elements' by next to nothing, and Bi's in Bi₂Se₃ by over half.", "The remaining notes are on the crystal's structure and ground state.", "The ground state's two gaps alone don't show whether spin–orbit coupling has inverted the bands."], "caution": "Some of these results are doubtful; see the notes after them.", "structure": {"cell": {"a": 4.177, "c": 24.051}, "sites": [["Sb", "2c", 0, 0, 0.1378], ["Sb", "2d", "1/3", "2/3", 0.2746], ["Sb", "2d", "1/3", "2/3", 0.5328], ["Te", "2c", 0, 0, 0.347], ["Te", "2d", "1/3", "2/3", 0.0657], ["S", "2d", "1/3", "2/3", 0.7936]], "relaxed_in": "r²SCAN+rVV10", "starting_structure": "a calculated one, made by putting other elements into a structure from the Materials Project or the Crystallography Open Database and relaxing it with the learned potential PET-OMat"}, "values": {"sites": {"Sb1": {"Vzz_1e21_V_per_m2": -1.89, "asymmetry": 0.0, "Vzz_axis": "along c", "isotope": "121Sb", "quadrupole_coupling_size_MHz": 24.8, "highest_NQR_line_MHz": 7.45}, "Sb2": {"Vzz_1e21_V_per_m2": -1.39, "asymmetry": 0.0, "Vzz_axis": "along c", "isotope": "121Sb", "quadrupole_coupling_size_MHz": 18.3, "highest_NQR_line_MHz": 5.49}, "Sb3": {"Vzz_1e21_V_per_m2": -7.63, "asymmetry": 0.0, "Vzz_axis": "along c", "isotope": "121Sb", "quadrupole_coupling_size_MHz": 100, "highest_NQR_line_MHz": 30.1}, "Te1": {"Vzz_1e21_V_per_m2": 0.88, "asymmetry": 0.0}, "Te2": {"Vzz_1e21_V_per_m2": -2.12, "asymmetry": 0.0}, "S": {"Vzz_1e21_V_per_m2": -0.07, "asymmetry": 0.0, "isotope": "33S", "quadrupole_coupling_size_MHz": 0.112, "highest_NQR_line_MHz": 0.056}}}, "ground_state": {"method": "r²SCAN+rVV10", "program": "dft", "energy_above_hull_meV_per_atom": 10, "magnetic_order": "none"}, "notes_on_the_results": {"notes": ["By Löwdin's projections in the DFT code, Sb1's p orbital along the axis of Vzz holds 0.88 electrons, and the two across it 0.87 each on average; Sb2's p orbital along the axis of Vzz holds 0.89 electrons, and the two across it 0.87 each on average; Sb3's p orbital along the axis of Vzz holds 1.14 electrons, and the two across it 1.01 each on average. These counts move charge from anions to cations, so they compare only between sites with like neighbours, and to about 0.03 electron. In our tests an imbalance of under 0.2 electron followed the gradient poorly.", "At Te1, Te2 and S, a coarser mesh of k-points may change the gradient by up to a quarter, or by 0.04 × 10²¹ V/m² where it is small.", "The remaining notes are on the crystal's structure and ground state.", "The ground state's bands, in r²SCAN+rVV10, touch or overlap only slightly, and that functional can close a real gap."]}, "run_times": {"this_property": ["r²SCAN+rVV10 single point with electric field gradients (12 atoms, 576 k-points): 39 s on 4 vCPUs (Intel Xeon).", "r²SCAN+rVV10 single point with electric field gradients on a coarser k-mesh as a check (12 atoms, 288 k-points): 61 s on 4 vCPUs (Intel Xeon).", "r²SCAN+rVV10 single point (12 atoms, 144 k-points): 28 s on 4 vCPUs (AMD EPYC).", "Together these used 8.5 vCPU-minutes."]}}